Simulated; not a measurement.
{"formula": "Ca3IrZn2", "space_group": "Pnma", "property": "relaxed structure and formation energy", "method": {"name": "r²SCAN", "program": "our DFT code", "known_error": "On alloys and other crystals with few anions or none in our tests, it missed measured formation enthalpies by 0.05 eV per atom and volumes by 1.5% on average. Its competing phases and elements may have used any of our builds. Put on one zero, their energies agreed within 0.13 meV per atom in nine of ten, but about one magnetic run in fifty ended in another state."}, "notes": ["A learned potential took the relaxation's first steps, and DFT finished it. No distortion of lower symmetry was looked for, except any that an order of spins or orbitals brings, so the crystal may be unstable against one.", "The values with spin–orbit coupling rest on a further run, with no atom moved. All the others leave it out. In our tests on six compounds, our DFT code and VASP differed by 0.01 eV per atom on average in the coupling's effect on the formation energy.", "The hull is built from a list of measured and predicted phases of these elements, in the same method. Most of those were relaxed by a learned potential and then loosely by DFT, which in a few left the potential's cell as it was.", "In our tests the cohesive energies of 22 transition metals missed by 0.4 eV per atom on average, and a compound carries its elements' errors in proportion.", "The states at the Fermi level are averaged over about 0.1 eV.", "A label such as Ca1 counts that element's sites, in the structure's order.", "The formation energy is relative to fcc Ca, fcc Ir and hcp Zn.", "Our list of phases has no other structure of this formula, so none was compared."], "values": {"formation_energy_eV_per_atom": -0.378, "energy_above_hull_meV_per_atom": 0, "cohesive_energy_eV_per_atom": 3.1, "band_gap_eV": 0.0, "states_at_fermi_level_per_eV_per_atom": 0.56, "unenhanced_sommerfeld_coefficient_mJ_per_K2_per_mol_of_atoms": 1.33, "density_g_per_cm3": 4.81, "volume_Å3_per_atom": 25.51, "magnetic_order": "none", "formation_energy_with_spin_orbit_eV_per_atom": -0.367, "band_gap_with_spin_orbit_eV": 0.0, "states_at_fermi_level_with_spin_orbit_per_eV_per_atom": 0.57, "dimensions_of_bonding": 3, "is_polar": false, "nearest_neighbours_Å": {"Ir–Zn": 2.51, "Ca–Ir": 2.95}, "neighbours": {"Ca1": "1 Ir at 3.03 Å and 5 Zn (2 at 3.10, 2 at 3.25 and 1 at 3.37 Å)", "Ca2": "2 Ir at 2.95 Å, 5 Zn (4 at 3.03 to 3.22 and 1 at 3.80 Å) and 5 Ca (1 at 3.67, 2 at 3.86 and 2 at 3.93 Å)", "Ca3": "3 Ir (1 at 3.02 and 2 at 3.03 Å), 5 Zn (1 at 3.03, 2 at 3.16 and 2 at 3.17 Å) and 5 Ca (2 at 3.61, 1 at 3.67 and 2 at 3.86 Å)", "Ir": "3 Zn (1 at 2.51 and 2 at 2.52 Å) and 6 Ca (2 at 2.95, 1 at 3.02 and 3 at 3.03 Å)", "Zn1": "1 Ir at 2.51 Å and 8 Ca (7 at 3.16 to 3.37 and 1 at 3.80 Å)", "Zn2": "2 Ir at 2.52 Å (114° apart) and 7 Ca at 3.03 to 3.22 Å"}, "lowest_mixture_of_other_formulas": [{"formula": "Ca2IrZn2", "space_group": "Imm2", "share_of_atoms": 0.556, "formation_energy_eV_per_atom": -0.435, "structure_is_from": "our own calculations"}, {"formula": "Ca4Ir", "space_group": "I4_1/amd", "share_of_atoms": 0.278, "formation_energy_eV_per_atom": -0.276, "structure_is_by_analogy": true}, {"formula": "CaZn2", "space_group": "Imma", "share_of_atoms": 0.167, "formation_energy_eV_per_atom": -0.318, "structure_is_from": "the Materials Project"}], "energy_above_that_mixture_meV_per_atom": -7}, "structure": {"cell": {"a": 11.981, "b": 4.232, "c": 12.074}, "sites": [["Ca", "4c", 0.055, 0.25, 0.1264], ["Ca", "4c", 0.2236, 0.25, 0.7902], ["Ca", "4c", 0.3878, 0.25, 0.0471], ["Ir", "4c", 0.1243, 0.25, 0.3677], ["Zn", "4c", 0.2972, 0.25, 0.4844], ["Zn", "4c", 0.4754, 0.25, 0.8121]], "relaxed_in": "r²SCAN", "before_relaxation": {"source": "a calculated one from the Alexandria database", "space_group": "Pnma", "cell": {"a": 12.062, "b": 4.255, "c": 12.124}, "sites": [["Ca", "4c", 0.0545, 0.25, 0.1264], ["Ca", "4c", 0.2255, 0.25, 0.7898], ["Ca", "4c", 0.3873, 0.25, 0.0471], ["Ir", "4c", 0.1239, 0.25, 0.368], ["Zn", "4c", 0.2993, 0.25, 0.4858], ["Zn", "4c", 0.4787, 0.25, 0.8114]]}}, "notes_on_the_results": {"notes": ["The relaxed crystal is itself among the listed phases, one from Alexandria.", "No lower state came from starting with parallel spins."]}, "run_times": {"relaxation_and_ground_state": ["The learned potential PET-MAD, first guess at the structure, which DFT may not use (24 atoms): 11 s on 4 vCPUs (AMD EPYC).", "Our DFT code, r²SCAN single point, 2 runs (24 atoms): 34 s (48 k-points, light settings) and 92 s (20 k-points, spin-polarised) on 4 vCPUs.", "Our DFT code, r²SCAN single point, 3 runs (24 atoms): from 15 s to 35 s (both of those: 48 k-points, spin-polarised, light settings) on 16 vCPUs (AMD EPYC), summing to 73 s.", "Our DFT code, r²SCAN relaxation (24 atoms, 84 k-points, 5 steps): 31 s on 16 vCPUs (AMD EPYC).", "Our DFT code, r²SCAN single point with band energies (24 atoms, 84 k-points, bands at 94 k-points): 41 s on 16 vCPUs (AMD EPYC).", "Our DFT code, r²SCAN single point with density of states (24 atoms, 32 k-points, 256-point k-mesh for the density of states): 32 s on 16 vCPUs (AMD EPYC).", "Our DFT code, r²SCAN+SOC single point with density of states (24 atoms, 32 k-points, 256-point k-mesh for the density of states): 89 s on 16 vCPUs (AMD EPYC).", "Together these used 80 vCPU-minutes."]}}